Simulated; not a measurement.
{"formula": "Sc5CuZn4", "space_group": "P4/mmm", "property": "orbital make-up of the electronic states", "method": {"name": "r²SCAN, with Löwdin's projections of the states", "program": "our DFT code", "known_error": "In our tests on 61 crystals, our DFT code and VASP agreed within 0.05 eV on a centre and 1 point on a share nine times in ten, but another choice of orbitals often changes a share by 10 to 60% of itself, and typically moves a centre by 0.1 eV, or by 0.3 for an early metal's d and 0.7 for a metal's p."}, "notes": ["Our DFT code projects the states on free atoms' orbitals, made orthogonal by Löwdin's method, and our own script averages over energy, so counts and shares are approximate.", "A shell's centre is the mean energy of the middle 80% of its filled states, over all its element's atoms, and its marks are the means around their 10% and 90% points. Its count includes its share of the bonds, so a formally empty shell has one too.", "In our tests against measurement (in arXiv:1505.05245 and arXiv:2007.11150), r²SCAN put the d states of Zn and Cd 1.6 to 3.2 eV too high.", "Energies are from the Fermi level, and states are counted down to −12 eV, or −17 for Sc 3d and Zn 3d. A shell may have gaps between its marks, so its centre is a mean and needn't be a level. Weight in a distant band can pull a mark far out, and the centre too.", "Densities of states are of both spins, and are converged to about 5%, except beside narrow peaks and in dips. Those at the Fermi level are averaged over about 0.1 eV, so beside a steep edge they take in its tail.", "The rest of the states lies in shells that aren't named, such as most elements' outer s, or in no orbital, as between the atoms. Most metals' empty p shells aren't projected on, so their neighbours' counts and shares take in part of that weight.", "The d shell of Sc is wide enough to take in part of the neighbours' states, so its weight in the filled states and at the Fermi level can be too high."], "structure": {"cell": {"a": 3.304, "c": 16.643}, "sites": [["Sc", "1a", 0, 0, 0], ["Sc", "2g", 0, 0, 0.2023], ["Sc", "2g", 0, 0, 0.4051], ["Cu", "1d", 0.5, 0.5, 0.5], ["Zn", "2h", 0.5, 0.5, 0.1014], ["Zn", "2h", 0.5, 0.5, 0.3027]], "relaxed_in": "r²SCAN", "starting_structure": "a calculated one from the Alexandria database"}, "values": {"filled_shells": {"Sc 3d": {"electrons_per_atom": 2.1, "centre_eV": -1.65, "lower_mark_eV": -4.5, "upper_mark_eV": -0.2}, "Cu 3d": {"electrons_per_atom": 9.7, "centre_eV": -3.34, "lower_mark_eV": -3.8, "upper_mark_eV": -2.8}, "Zn 3d": {"electrons_per_atom": 9.9, "centre_eV": -7.25, "lower_mark_eV": -7.4, "upper_mark_eV": -7.1}}, "states_at_the_fermi_level_per_eV_per_atom": 0.72, "mean_states_per_eV_per_atom_in_ranges_from_the_fermi_level": {"−1.5 to 0 eV": 0.65, "−0.3 to 0 eV": 0.66, "0 to 0.3 eV": 0.8, "0 to 1.5 eV": 0.82}, "shares_at_the_fermi_level_percent": {"Sc 3d": 75, "Cu 3d": 2, "Zn 3d": 1, "the rest": 22}, "states_at_the_fermi_level_per_eV_per_atom_of_its_element": {"Sc 3d": 1.09, "Cu 3d": 0.11, "Zn 3d": 0.02}}, "ground_state": {"method": "r²SCAN", "program": "our DFT code", "energy_above_hull_meV_per_atom": 1, "magnetic_order": "none"}, "notes_on_the_results": {"notes": ["Within 1.5 eV of the Fermi level the density of states, per eV and atom and averaged over about 0.1 eV, is highest (1.19) at +1.40 eV. Within 1.5 eV of the Fermi level it is lowest (0.24) at +0.80 eV."]}, "run_times": {"this_property": ["Our DFT code, r²SCAN single point with density of states (10 atoms, 363 k-points, 1,600-point k-mesh for the density of states): 21 s on 16 vCPUs (AMD EPYC)."]}}